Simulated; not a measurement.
{"formula": "ScInMo2O8", "space_group": "P-3m1", "property": "electronic permittivity and Born charges", "method": {"name": "HSE06 perturbation theory, with the ions held, on the structure from r²SCAN+U (U = 2.7 eV on Mo)", "program": "dft", "known_error": "In our tests of HSE06 on 19 crystals without moments, the electronic permittivity was typically 2% from the measured one, and at worst 35% too low."}, "notes": ["The indices and the reflectance, at normal incidence, hold well below the gap and above the vibrations, and the polarisability is by Clausius and Mossotti's relation. A single permittivity is a mean over directions, and the single index and the reflectance follow from the mean electronic permittivity. The principal indices are listed lowest first, and the birefringence is their spread.", "Tensors have x along a and y in the plane of a and b, and a Born tensor is that of the atom at its site's listed position, with a row for each direction of the field. An element's sites are numbered in the structure's order.", "The structure's stability wasn't tested in HSE06.", "The remaining notes are on the crystal's structure and ground state.", "In our tests on oxides, the gap in r²SCAN with a U missed measured ones by 0.5 eV on average, and was about as often too wide as too narrow."], "structure": {"cell": {"a": 5.82, "c": 7.285}, "sites": [["Sc", "1a", 0, 0, 0], ["In", "1b", 0, 0, 0.5], ["Mo", "2d", "1/3", "2/3", 0.2497], ["O", "2d", "1/3", "2/3", 0.4859], ["O", "6i", 0.1655, 0.8345, 0.1725]], "relaxed_in": "r²SCAN+U (U = 2.7 eV on Mo)", "starting_structure": "a calculated one from the Open Quantum Materials Database"}, "values": {"electronic_permittivity": 3.43, "refractive_index": 1.85, "principal_refractive_indices": [1.783, 1.884, 1.884], "birefringence": 0.101, "reflectance_below_the_gap": 0.089, "electronic_polarisability_Å3_per_formula_unit": 22.8, "electronic_permittivity_tensor": [[3.55, 0, 0], [0, 3.55, 0], [0, 0, 3.18]], "born_charges_e": [{"site": "Sc", "mean": 5.35, "tensor": [[5.38, 0, 0], [0, 5.38, 0], [0, 0, 5.28]]}, {"site": "In", "mean": 1.86, "tensor": [[1.73, 0, 0], [0, 1.73, 0], [0, 0, 2.12]]}, {"site": "Mo", "mean": 4.2, "tensor": [[4.62, 0, 0], [0, 4.62, 0], [0, 0, 3.36]]}, {"site": "O1", "mean": -1.22, "tensor": [[-0.71, 0, 0], [0, -0.71, 0], [0, 0, -2.24]]}, {"site": "O2", "mean": -2.19, "tensor": [[-3.36, 1.52, -1.11], [1.52, -1.61, 0.64], [-0.86, 0.5, -1.61]]}]}, "ground_state": {"method": "r²SCAN+U", "program": "dft", "energy_above_hull_meV_per_atom": 150, "magnetic_order": "none"}, "run_times": {"this_property": ["HSE06 single point (12 atoms, 18 k-points): 11 s on 16 vCPUs (AMD EPYC).", "HSE06 DFPT permittivity and Born charges with their ground state (12 atoms, 18 k-points, further k-points of its own for the field's response): 41 s on 16 vCPUs (AMD EPYC).", "Together these used 14 vCPU-minutes."]}}